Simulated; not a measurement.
{"material": "amorphous B₄₀Si₃₇Al₂₃ oxide", "family": "silicate glasses and oxynitrides", "design": {"base": "Al", "second": "B", "second_percent": 40, "third": "Si", "third_percent": 37, "fourth": null, "fourth_percent": 0, "nitrogen": 0}, "nominal_atomic_percent": {"Al": 8.57, "B": 14.9, "O": 62.76, "Si": 13.78}, "method": "The learned potential PET-MAD-S 1.6 cooled 6 melts of about 102 atoms (starting temperature 4000 to 4400 K) at 110 to 120 K/ps, with its pressure corrected to DFT's, to 45% of their starting temperature, and then to 300 K in a few ps. r²SCAN+rVV10 then relaxed each glass's atoms and volume at 0 K. Springs kept the hot anions from pairing. So fast a quench leaves more disorder than a real glass has, and the composition may really crystallise or unmix. VASP then calculated the cells in r²SCAN+rVV10 at one k-point, without spin. A cell counts as relaxed if no force is over 0.15 eV/Å. A learned potential proposes how the ions follow a strain or a field, and directions in which it slides are pinned. That can leave one cell's modulus a fifth too high. The moduli are Voigt's averages, an upper bound. Neighbours are counted within 1.32 times the cation's usual distance to its three nearest anions, and their means are over the cations. The mean bond length averages each kind of bond's median. The formation energy is from the elements' crystals and molecules, whose runs had their own cutoff and k-meshes, with no correction. The electrons' responses are plain r²SCAN's. The spectrum is of independent electrons on a finer mesh, with the empty bands raised by HSE06's shift. Tauc's line is fitted where α is 30,000 to 200,000 per cm, and no gap is given where it ends well below the cells' lowest transitions. The index is at 633 nm, from ε∞ in a finite field, with that spectrum's dispersion.", "check_against_measurements": {"summary": "Against measurements on dense films and bulk glasses of oxides and oxynitrides, this method's mean error, and its root-mean-square error in a change, were: density 1% low and 5% (45 cases); Young's modulus 18% low and 21% (29 cases); index 1% high and 3% (34 cases); dielectric constant κ 3% low and 37% (76 cases); Tauc gap 13% low and 23% (31 cases, and 1 with no value). Over amorphous materials of all sorts, they were 1% high and 2% for 50 bond lengths, and 1% high and 13% for 53 coordination numbers. No formation energy or thermal conductivity was compared.", "properties": {"density": {"bar": "met", "least_change_taken_as_resolved": "12%"}, "Young's modulus": {"bar": "missed, with an error in a change of 21% (23% among films), against a bar of 11% and 64% for predicting no change", "least_change_taken_as_resolved": "26%"}, "refractive index": {"bar": "missed, with an error in a change of 4.1% among films, against a bar of 3.5% and 19% for predicting no change", "least_change_taken_as_resolved": "7%"}, "dielectric constant κ": {"bar": "missed, with an error in a change of 37% (45% among films), against a bar of 15% and 90% for predicting no change", "least_change_taken_as_resolved": "57%"}, "Tauc gap": {"bar": "missed, with an error in a change of 23%, against a bar of 9% and 39% for predicting no change", "least_change_taken_as_resolved": "26%"}, "mean bond length": {"bar": "missed, with an error in a change of 2.7% among films, against a bar of 2% and 22% for predicting no change", "least_change_taken_as_resolved": "4%"}, "mean coordination number": {"bar": "missed, with an error in a change of 13% (15% among films), against a bar of 10% and 69% for predicting no change", "least_change_taken_as_resolved": "17%"}}}, "density_g_per_cm3": {"mean": 2.228, "standard_error": 0.038, "cells": 6}, "youngs_modulus_gpa": {"mean": 56.027, "standard_error": 4.522, "cells": 5}, "refractive_index": {"mean": 1.495, "standard_error": 0.011, "cells": 4}, "static_dielectric_constant": {"mean": 4.45, "standard_error": 0.143, "cells": 4}, "tauc_gap_ev": {"mean": 7.351, "standard_error": 0.036, "cells": 4}, "mean_coordination": {"mean": 3.64, "standard_error": 0.011, "cells": 6}, "mean_bond_length_angstrom": {"mean": 1.573, "standard_error": 0.005, "cells": 6}, "formation_energy_ev_per_atom": {"mean": -2.824, "standard_error": 0.005, "cells": 6}, "reuss_lower_bound_on_youngs_modulus_gpa": 49.33, "neighbours": {"Al": {"O": {"number": 4.17, "median_distance_angstrom": 1.764}}, "B": {"O": {"number": 3.0, "median_distance_angstrom": 1.363}}, "O": {"Al": {"number": 0.576, "median_distance_angstrom": 1.764}, "B": {"number": 0.711, "median_distance_angstrom": 1.363}, "Si": {"number": 0.875, "median_distance_angstrom": 1.619}}, "Si": {"O": {"number": 4.0, "median_distance_angstrom": 1.619}}}, "spectrum": {"note": "Near and below the gap it includes the defect states that so fast a quench leaves.", "photon_energy_ev": [6.4, 6.9, 7.4, 7.9, 8.4, 8.9, 9.4, 9.9, 10.4], "epsilon_2": [0.001, 0.007, 0.035, 0.096, 0.252, 0.514, 0.902, 1.363, 1.736]}, "notes_on_the_results": {"remarks": ["Cell 2 gave no elastic constants. They came out unstable, which this method's noise can cause.", "HSE06's highest filled and lowest empty levels at Γ, which may be a defect's, lie 6.43, 6.56, 6.62, 6.45 eV apart in the cells. It puts the six levels on each side of the gap 1.14 eV further apart, on average, than r²SCAN does.", "Tauc's line is fitted to the cells' mean r²SCAN spectrum of independent electrons, raised by that much, where α is 30,000 to 200,000 cm⁻¹. α first reaches 10,000 cm⁻¹ at 7.50 eV and 100,000 cm⁻¹ at 8.75 eV.", "The cells' own indices are 1.501, 1.462, 1.509, 1.509, and those cells' mean density is 2.205 g/cm³."]}, "run_times": ["melt and quench on the learned potential PET-MAD-S 1.6 (with VASP's single points, to correct its pressure), 6 runs (102 atoms): 6,135 to 7,342 s each on 4 vCPUs (AMD EPYC).", "r²SCAN+rVV10 relaxation in VASP, 6 runs (102 atoms): 213 to 706 s each on 16 vCPUs (AMD EPYC, Intel Xeon).", "r²SCAN response to a field in VASP, 4 runs (102 atoms): 580 to 1,855 s each on 16 vCPUs (AMD EPYC, Intel Xeon).", "r²SCAN response to a field in VASP (again, by damped steps, as the Born charges had missed their sum rule), 3 runs (102 atoms): 1,411 to 2,695 s each on 16 vCPUs (AMD EPYC).", "r²SCAN+rVV10 force constants in VASP, 4 runs (102 atoms): 565 to 832 s each on 16 vCPUs (AMD EPYC, Intel Xeon).", "r²SCAN+rVV10 elastic constants in VASP, 5 runs (102 atoms): 539 to 1,014 s each on 16 vCPUs (AMD EPYC, Intel Xeon).", "HSE06 levels in VASP, 4 runs (102 atoms): 69 to 170 s each on 16 vCPUs (AMD EPYC, Intel Xeon).", "r²SCAN optical spectrum in VASP, 4 runs (102 atoms): 503 to 883 s each on 16 vCPUs (AMD EPYC).", "r²SCAN+rVV10 elastic constants in VASP, with no result: 1,104 s on 16 vCPUs (AMD EPYC)."]}